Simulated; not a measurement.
{"material": "amorphous SiO₂/largely crystalline HfO₂ with an oxide layer of 50% Ac and 50% Hg", "family": "dipole layers between amorphous silica and largely crystalline hafnia", "design": {"dopant": "Hg", "codopant": "Ac", "share": 50}, "added_cations_1e14_per_cm2": {"Ac": 3.63, "Hg": 3.63}, "method": "Learned potentials made this structure. NEP89 quenched the two films, and PET-MAD relaxed them, and then, with every mass set to 25 u, melted the middle of the stack at 5000 K, held it at 3200 K for 4.5 ps, cooled it to 1400 K in 9 ps and then to 100 K, and relaxed it. r²SCAN at 500 eV (PAW, Γ point, dipole correction) then relaxed it for up to 12 steps, towards 0.12 eV/Å. Atoms tagged 0 stayed where the potentials put them, and those tagged 2 moved as one body. The undoped stacks' and crystalline oxides' values were calculated beforehand in the DFT code, with the same PAW files. A threshold shift is the vacuum step of a blank, which is the same stack with a layer of HfO₂, less this stack's.", "check_against_measurements": "This method missed its check: for six elements, differences between mean shifts were 0.32 V off, where 0.25 was allowed and predicting no change gives 0.44. That supports a large change's direction, and not its size. The other quantities are unchecked. No measured shift was compared for Ac. No measured shift was compared for Hg.", "limits": "There is no silicon channel, gate metal or fixed charge, and the layer was put at the interface by hand. The potentials have no explicit long-range electrostatics. PET-MAD's energies favour large dipoles more than r²SCAN's do, so it probably exaggerates differences between layers. The slab's free faces can set its gap. The melt's height is fixed by an assumed volume for each oxide, which the added thickness mostly repeats.", "note": "This is one small glass. Its step scatters from glass to glass by 0.6 to 1.2 V, depending on the layer, so only the mean of many is a prediction. A state's shares are as the DFT code divides it among the atoms, and another division would give other shares.", "zero_of_the_shifts": "The blank only adds HfO₂ to HfO₂, which should shift nothing, yet its vacuum step lies 0.26 ± 0.05 V from that of the stack with no layer, for an unknown cause. So the zero of these shifts is unsure by about that much, and those from the blank were mostly more negative than the measured ones.", "left_out_of_the_mean_because": "the gap was under 0.2 eV", "r2SCAN": {"vacuum_step_hafnia_less_silica_eV": -0.61, "slab_gap_eV": 0.049, "highest_filled_state_shares": {"O": 0.95, "Si": 0.0, "Hf": 0.05, "Hg": 0.0, "Ac": 0.0}, "lowest_empty_state_shares": {"O": 0.51, "Si": 0.01, "Hf": 0.01, "Hg": 0.45, "Ac": 0.02}, "threshold_shift_V": -0.76, "largest_force_left_eV_per_angstrom": 1.249, "dopants": {"Ac": {"effective_coordination_number": 5.65, "oxygen_bond_angstrom": 2.496, "share_of_its_oxygens_on_Si": 0.35, "share_of_its_oxygens_on_Hf": 0.75}, "Hg": {"effective_coordination_number": 2.36, "oxygen_bond_angstrom": 2.1, "share_of_its_oxygens_on_Si": 0.5, "share_of_its_oxygens_on_Hf": 0.62}}, "Si_O_Si_bridges": 41, "oxygens_on_one_Si": 14, "O_O_bonds": 0}, "structure_from_the_learned_potentials": {"cell_angstrom": [10.5, 10.5, 30.0], "elements": "O O Si O O O O Si Si O O Si O O O Si O O Si Si Si O O Si O O O Si O O Si Si O O O O O Si Si O O O Si Si O O Si O O Si O O O O O O O O O Si O Si Si O O O O Si Si O O Si Hf O O O Hf Hf O O O Hf O Hf O Hf Hf O O Hf Hf O O O O Hf O O O O Hf Hf O Hf Hf O O O O O O O O O Hf Hf Hf Hf O O O O O Hf O O Hf O O O O Hf O O O Hf Hf O O O Hf O O O Hg O Ac Ac O O Hg O O Hg Ac Ac Hg O O O O O", "tags": "100010111010110001101101111100110011101101010001000101011110010100001000112212121111212222222122211212122112112211121222122111111112122211221221111111111111111111", "positions_angstrom": [[1.461, 4.201, 15.845], [0.514, 7.755, 8.252], [7.578, 5.099, 6.29], [5.448, 2.96, 7.645], [10.16, 0.32, 12.066], [6.96, 9.418, 6.073], [9.237, 8.556, 11.223], [0.672, 3.133, 16.77], [2.984, 0.335, 9.787], [1.35, 4.02, 5.706], [4.343, 8.649, 13.12], [0.034, 3.964, 6.69], [1.76, 0.984, 10.627], [4.173, 6.503, 14.836], [3.249, 5.728, 5.936], [6.077, 6.374, 8.544], [7.47, 6.648, 5.717], [9.688, 6.328, 9.798], [1.225, 0.686, 12.13], [3.808, 7.034, 6.7], [6.095, 3.034, 10.745], [8.242, 6.271, 11.957], [5.039, 7.69, 5.872], [9.23, 6.752, 16.882], [3.123, 6.03, 17.062], [7.817, 0.11, 10.836], [7.313, 2.432, 9.822], [5.113, 7.419, 13.89], [6.71, 7.757, 7.977], [0.316, 5.029, 7.882], [7.838, 0.92, 9.462], [3.296, 9.071, 11.981], [4.504, 6.445, 8.074], [2.979, 3.756, 7.777], [8.103, 9.836, 13.37], [2.118, 9.939, 12.737], [1.432, 1.957, 13.101], [4.164, 3.02, 8.602], [9.494, 6.984, 11.259], [0.389, 3.46, 18.376], [4.05, 3.232, 5.454], [1.73, 5.877, 9.962], [5.555, 2.891, 6.038], [8.786, 9.933, 11.949], [9.461, 0.794, 8.884], [3.743, 1.508, 9.01], [9.966, 0.881, 7.355], [5.55, 1.959, 11.821], [0.534, 10.145, 7.042], [2.902, 4.169, 6.186], [2.411, 9.718, 8.782], [6.217, 6.384, 10.141], [6.595, 4.036, 5.526], [5.826, 6.535, 12.751], [0.008, 2.388, 7.078], [6.75, 7.322, 19.761], [3.933, 10.033, 10.842], [2.639, 7.79, 11.301], [0.348, 6.714, 12.123], [0.559, 6.25, 8.893], [9.084, 4.483, 6.125], [6.727, 5.893, 11.596], [1.488, 8.949, 7.696], [4.82, 3.682, 9.922], [8.576, 0.774, 6.545], [6.12, 1.372, 5.863], [6.996, 5.216, 7.826], [7.029, 0.372, 6.799], [1.878, 6.363, 11.542], [2.605, 8.134, 6.81], [6.599, 0.377, 8.424], [6.583, 7.89, 6.353], [1.74, 1.96, 19.174], [2.913, 8.94, 20.917], [6.516, 5.515, 24.538], [1.596, 0.267, 22.732], [4.125, 3.924, 20.431], [2.708, 9.014, 23.014], [5.807, 5.808, 17.413], [9.373, 3.765, 22.534], [1.86, 1.972, 16.961], [8.0, 3.548, 15.929], [0.349, 6.758, 16.975], [9.644, 3.805, 20.256], [4.073, 2.017, 24.503], [4.697, 7.461, 16.829], [0.121, 0.263, 24.12], [4.126, 0.268, 22.538], [9.322, 2.016, 24.494], [2.71, 2.017, 23.023], [7.957, 5.514, 23.01], [9.32, 5.519, 24.49], [6.517, 9.01, 24.539], [3.145, 1.999, 20.901], [1.264, 2.015, 24.546], [5.372, 0.261, 24.123], [4.124, 3.764, 22.539], [0.016, 8.548, 19.994], [9.813, 2.581, 16.136], [6.843, 3.762, 22.732], [4.761, 7.275, 20.594], [5.371, 7.262, 24.117], [8.647, 6.64, 18.425], [5.371, 3.763, 24.124], [7.959, 2.014, 23.016], [8.153, 5.324, 20.878], [3.051, 5.637, 20.87], [1.594, 3.765, 22.733], [5.996, 3.811, 15.343], [5.48, 9.145, 20.87], [9.371, 7.263, 22.527], [6.844, 0.263, 22.729], [8.251, 3.838, 18.654], [8.699, 5.405, 16.13], [7.176, 2.024, 18.911], [0.119, 3.764, 24.122], [6.789, 9.362, 19.333], [2.707, 5.516, 23.017], [1.263, 5.517, 24.54], [9.375, 0.268, 22.532], [2.491, 5.538, 12.73], [4.122, 7.262, 22.533], [6.516, 2.011, 24.543], [4.032, 0.062, 20.44], [8.19, 2.142, 20.739], [0.28, 2.087, 20.625], [9.801, 0.071, 20.235], [5.526, 5.384, 20.57], [5.944, 8.143, 15.067], [8.257, 3.168, 14.006], [3.223, 0.59, 18.742], [0.118, 7.264, 24.114], [8.25, 9.087, 20.893], [1.59, 7.265, 22.722], [4.074, 9.012, 24.489], [7.957, 9.013, 23.009], [6.877, 5.357, 19.032], [5.811, 0.69, 19.558], [6.841, 7.264, 22.721], [1.265, 9.011, 24.539], [9.104, 7.175, 20.386], [9.323, 9.015, 24.484], [4.072, 5.517, 24.494], [2.94, 3.702, 18.896], [5.756, 2.824, 13.625], [0.6, 0.323, 18.805], [7.506, 9.897, 15.649], [4.024, 3.906, 16.767], [4.075, 7.693, 18.814], [8.317, 0.169, 18.825], [10.127, 2.722, 13.531], [5.65, 3.453, 19.014], [8.809, 8.136, 16.193], [3.89, 0.751, 14.524], [1.734, 6.43, 14.976], [1.712, 6.989, 18.979], [2.263, 10.345, 16.77], [2.88, 8.492, 16.261], [6.676, 4.287, 11.599], [6.065, 8.995, 17.51], [7.214, 1.883, 16.902], [0.066, 5.654, 20.251]]}, "structure_after_r2SCAN": {"cell_angstrom": [10.5, 10.5, 30.0], "elements": "O O Si O O O O Si Si O O Si O O O Si O O Si Si Si O O Si O O O Si O O Si Si O O O O O Si Si O O O Si Si O O Si O O Si O O O O O O O O O Si O Si Si O O O O Si Si O O Si Hf O O O Hf Hf O O O Hf O Hf O Hf Hf O O Hf Hf O O O O Hf O O O O Hf Hf O Hf Hf O O O O O O O O O Hf Hf Hf Hf O O O O O Hf O O Hf O O O O Hf O O O Hf Hf O O O Hf O O O Hg O Ac Ac O O Hg O O Hg Ac Ac Hg O O O O O", "tags": "100010111010110001101101111100110011101101010001000101011110010100001000112212121111212222222122211212122112112211121222122111111112122211221221111111111111111111", "positions_angstrom": [[1.602, 4.124, 15.585], [0.514, 7.755, 8.252], [7.578, 5.099, 6.29], [5.448, 2.96, 7.645], [10.066, 0.405, 11.947], [6.96, 9.418, 6.073], [9.423, 8.49, 11.346], [0.747, 3.111, 16.551], [2.97, 0.338, 9.772], [1.35, 4.02, 5.706], [4.072, 8.57, 13.191], [0.034, 3.964, 6.69], [1.692, 1.032, 10.502], [4.28, 6.428, 14.874], [3.249, 5.728, 5.936], [6.077, 6.374, 8.544], [7.47, 6.648, 5.717], [9.706, 6.303, 9.819], [1.107, 0.786, 11.973], [3.808, 7.034, 6.7], [6.055, 3.025, 10.821], [8.215, 6.254, 11.967], [5.039, 7.69, 5.872], [9.281, 6.644, 16.866], [3.099, 6.171, 17.067], [7.805, -0.111, 10.749], [7.285, 2.333, 9.978], [5.061, 7.456, 13.89], [6.71, 7.757, 7.977], [0.316, 5.029, 7.882], [7.836, 0.857, 9.48], [3.119, 9.189, 12.08], [4.504, 6.445, 8.074], [2.979, 3.756, 7.777], [8.138, 9.838, 13.35], [2.072, 10.268, 12.795], [1.152, 2.259, 12.774], [4.164, 3.02, 8.602], [9.523, 6.896, 11.309], [0.384, 3.373, 18.114], [4.05, 3.232, 5.454], [1.783, 5.974, 9.933], [5.555, 2.891, 6.038], [8.791, 9.856, 11.926], [9.461, 0.794, 8.884], [3.743, 1.508, 9.01], [9.966, 0.881, 7.355], [5.478, 2.014, 11.962], [0.534, 10.145, 7.042], [2.902, 4.169, 6.186], [2.411, 9.718, 8.782], [6.207, 6.364, 10.134], [6.595, 4.036, 5.526], [5.804, 6.659, 12.71], [0.008, 2.388, 7.078], [6.771, 7.28, 19.768], [3.844, 10.066, 10.908], [2.234, 8.026, 11.414], [0.33, 6.441, 12.155], [0.559, 6.25, 8.893], [9.084, 4.483, 6.125], [6.685, 5.923, 11.61], [1.488, 8.949, 7.696], [4.812, 3.655, 9.944], [8.576, 0.774, 6.545], [6.12, 1.372, 5.863], [6.996, 5.216, 7.826], [7.029, 0.372, 6.799], [1.879, 6.42, 11.534], [2.605, 8.134, 6.81], [6.599, 0.377, 8.424], [6.583, 7.89, 6.353], [1.681, 1.897, 19.075], [2.838, 8.865, 20.881], [6.457, 5.463, 24.504], [1.538, 0.215, 22.698], [4.065, 3.875, 20.408], [2.649, 8.962, 22.98], [5.816, 5.838, 17.404], [9.314, 3.713, 22.5], [1.956, 1.95, 16.772], [8.04, 3.455, 16.132], [0.393, 6.581, 16.985], [9.597, 3.791, 20.247], [4.014, 1.965, 24.469], [4.736, 7.55, 16.817], [0.062, 0.211, 24.086], [4.068, 0.216, 22.504], [9.263, 1.964, 24.46], [2.652, 1.964, 22.989], [7.898, 5.462, 22.977], [9.261, 5.467, 24.456], [6.458, 8.958, 24.505], [3.07, 1.932, 20.824], [1.205, 1.963, 24.512], [5.313, 0.209, 24.089], [4.065, 3.712, 22.505], [-0.059, 8.543, 19.954], [9.908, 2.582, 15.803], [6.784, 3.71, 22.698], [4.771, 7.233, 20.588], [5.312, 7.21, 24.083], [8.634, 6.57, 18.379], [5.312, 3.711, 24.09], [7.9, 1.962, 22.982], [8.105, 5.254, 20.821], [3.021, 5.6, 20.819], [1.535, 3.713, 22.699], [6.089, 3.878, 15.467], [5.427, 9.111, 20.884], [9.312, 7.211, 22.493], [6.785, 0.211, 22.695], [8.217, 3.757, 18.513], [8.738, 5.305, 16.104], [7.088, 1.953, 18.94], [0.06, 3.712, 24.088], [6.731, 9.319, 19.352], [2.648, 5.464, 22.983], [1.204, 5.465, 24.506], [9.316, 0.216, 22.498], [2.707, 5.672, 12.626], [4.063, 7.21, 22.499], [6.457, 1.959, 24.509], [3.942, -0.011, 20.403], [8.126, 2.105, 20.706], [0.255, 2.114, 20.537], [9.731, 0.024, 20.206], [5.487, 5.34, 20.528], [5.911, 8.249, 15.002], [7.891, 2.901, 14.088], [3.055, 0.424, 18.675], [0.06, 7.212, 24.08], [8.199, 9.056, 20.868], [1.531, 7.213, 22.688], [4.015, 8.96, 24.455], [7.898, 8.961, 22.975], [6.861, 5.323, 19.02], [5.683, 0.638, 19.469], [6.782, 7.212, 22.687], [1.206, 8.959, 24.505], [9.049, 7.145, 20.363], [9.264, 8.963, 24.45], [4.013, 5.465, 24.46], [2.878, 3.662, 18.86], [5.719, 2.947, 13.751], [0.434, 0.361, 18.699], [7.641, 9.849, 15.697], [4.078, 4.108, 16.836], [4.146, 7.755, 18.805], [8.237, 0.126, 18.831], [9.721, 2.775, 13.301], [5.616, 3.436, 18.984], [8.942, 8.008, 16.103], [2.81, 2.78, 14.115], [1.815, 6.594, 14.983], [1.73, 7.014, 19.05], [2.553, 10.528, 16.357], [3.098, 8.669, 16.022], [6.615, 4.304, 11.662], [6.16, 8.954, 17.48], [7.238, 1.769, 16.918], [0.01, 5.593, 20.215]]}, "run_times": ["melt and quench of 2 cells with the learned potential PET-MAD, 64 runs (162 atoms): 2,187 to 12,971 s each on 4 vCPUs (AMD EPYC, Intel Xeon).", "r²SCAN relaxation, 117 runs (162 atoms): 395 to 4,771 s each on 16 vCPUs (AMD EPYC, Intel Xeon).", "HSE06 single point (162 atoms): 1,364 s on 16 vCPUs (AMD EPYC)."]}